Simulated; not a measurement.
{"formula": "RbCeZn2Br8", "space_group": "R-3", "property": "effective masses", "method": {"name": "r²SCAN+U without spin–orbit coupling or phonons, as the bare bands' conductivity masses, averaged over each edge's carriers at 300 K", "program": "The DFT code and BoltzTraP2 26.3.1"}, "notes": ["A carrier's mass is the harmonic mean over directions.", "The distance to the next band is the least at one k-point, among the states within 0.1 eV of the edge.", "A density-of-states mass is that of one band with both spins which would hold as many carriers.", "The moments are held in their order, which a real crystal may have lost at 300 K. Another order, even of nearly the same energy, can halve or double a heavy mass.", "Values are capped at 50 mₑ. A heavier mass is only rough, and the interpolation's noise can make it far too light.", "These masses can depend strongly on the U, and with the same U two codes differed by a quarter in one of our tests. Real carriers in such a crystal may hop as small polarons, which are left out.", "Coordinates of k are in the reciprocal axes of the conventional cell.", "The remaining notes are on the crystal's structure and ground state.", "In our tests on UO₂, CeO₂ and CeF₃, the gap in r²SCAN+U was about 1 to 3 eV too narrow (against the measured gaps in Chen and Kaltsoyannis, J. Phys. Chem. C 126, 11426, 2022; Lukens et al., Chemical Science, 2023; and Itoh et al., Journal of Luminescence, 2009).", "r²SCAN+U can choose the wrong magnetic order, or give one to a crystal that really has none."], "caution": "Some of these results are doubtful; see the notes after them.", "values": {"electron_mass_mₑ": "over 50", "electron_masses_by_direction_mₑ": {"in the ab plane": "over 50", "along c": "over 50"}, "electron_density_of_states_mass_mₑ": 25, "effective_density_of_conduction_states_at_300_K_per_cm3": 3.2e+21, "conduction_bottom_at": "zone-boundary point k = (0.5, 0, 0.5)", "distance_to_the_next_conduction_band_of_its_spin_eV": 0.0, "distance_to_the_conduction_bottom_of_the_other_spin_eV": 0.85, "hole_mass_mₑ": "over 50", "hole_masses_by_direction_mₑ": {"in the ab plane": "over 50", "along c": "over 50"}, "hole_density_of_states_mass_mₑ": 21, "effective_density_of_valence_states_at_300_K_per_cm3": 2.3e+21, "valence_top_at": "zone-boundary point k = (0, 0, 1.5)", "distance_to_the_next_valence_band_of_its_spin_eV": 0.27, "distance_to_the_valence_top_of_the_other_spin_eV": 0.27}, "structure": {"cell": {"a": 6.86, "c": 29.91}, "sites": [["Rb", "3a", 0, 0, 0], ["Ce", "3b", 0, 0, 0.5], ["Zn", "6c", 0, 0, 0.2537], ["Br", "6c", 0, 0, 0.3314], ["Br", "18f", 0.0094, 0.3256, 0.8908]], "relaxed_in": "r²SCAN+U (U = 1 eV on Ce)", "starting_structure": "a calculated one from the Alexandria database"}, "ground_state": {"method": "r²SCAN+U", "program": "dft", "energy_above_hull_meV_per_atom": 46, "magnetic_order": "ferromagnetic", "kind_of_order_is_decided_in_this_method": false}, "notes_on_the_results": {"notes": ["Electrons, whose edge lies at the zone-boundary point k = (0.5, 0, 0.5): 110 mₑ in the ab plane and 2500 along c, with a harmonic mean of 160. Their density-of-states mass, that of one band with both spins which would hold as many carriers as all their valleys do, is 25.2 mₑ. At the edge's own wavevector, the next band of its spin lies 0.02 eV higher. Among the states within 0.1 eV of the edge, that vertical distance falls to zero. The other spin's edge lies about 0.85 eV higher.", "The valence band comes within 0.02 eV of its top at the zone-boundary point k = (0.5, 0, 0.5) too.", "Holes, whose edge lies at the zone-boundary point k = (0, 0, 1.5): 16000 mₑ in the ab plane and 35000 along c, with a harmonic mean of 20000. Their band comes within 0.02 eV of that edge at the zone-boundary point k = (0.5, 0, 0.5), where the gap counts as direct. Their density-of-states mass, that of one band with both spins which would hold as many carriers as all their valleys do, is 20.6 mₑ. At the edge's own wavevector, the next band of its spin lies 0.41 eV lower. Among the states within 0.1 eV of the edge, that vertical distance falls to about 0.27 eV. The other spin's edge lies about 0.27 eV lower.", "HSE06 puts the valence top near k = (0.2, 0.4, 1), so the holes' masses may differ from these.", "The gap of these bands, 2.13 eV, is well under HSE06's, 4.16, so their edges may be other states than the real ones, or have other shapes.", "The conduction band may be cerium's 4f, which r²SCAN misplaces.", "The interpolation failed our checks on a uniform k-mesh of 196 points, so these masses are from one of 392, with any finer points near the band edges.", "The remaining notes are on the crystal's structure and ground state.", "The magnetic order is undecided, since the lowest states are too close to rank with confidence."], "on_the_method": {"known_error": "We have no test on magnets or on bands as narrow as its electrons' and holes', whose masses depend strongly on the functional and the U, and whose real carriers often hop as small polarons."}}, "run_times": {"this_property": ["r²SCAN+U single point with band energies, 10 runs (12 atoms, 128 k-points, spin-polarised): from 16 s (bands at 35 k-points) to 47 s (bands at 320 k-points) on 16 vCPUs (AMD EPYC), summing to 4.7 min.", "BoltzTraP2, band interpolation and Boltzmann transport, 2 runs (12 atoms, 8 bands): 4 s (35 irreducible k-points) and 6 s (134 irreducible k-points) on 4 vCPUs (AMD EPYC).", "Together these used 76 vCPU-minutes."]}}